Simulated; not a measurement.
{"formula": "EuFe4Cm3O12", "space_group": "Pm", "property": "band gap", "method": {"name": "HSE06, without phonons or spin–orbit coupling", "program": "dft", "known_error": "We have no test on such magnets, and in our tests on four magnetic dioxides of actinides HSE06 missed the measured gap by 0.3 eV on average."}, "notes": ["The least direct gap is taken within one spin.", "HSE06 can hold up moments and open a false gap in a compound that is really a metal, as many with one d electron or a mixed valence are.", "HSE06 with spin–orbit coupling isn't set up here for magnets.", "Spin–orbit coupling, which is left out, splits a partly filled f shell, and may change this gap markedly.", "Coordinates of k are in the reciprocal axes of the conventional cell.", "The remaining notes are on the crystal's structure and ground state.", "Nearly all the compounds of Cm from which the hull is built are copies of like elements' compounds, so a missing competing phase is likelier than usual.", "r²SCAN puts Eu's filled 4f levels too high, which narrows the gap of a compound of divalent Eu or closes it, and its volume can be 5% too small. It also binds trivalent Eu too weakly, by about 0.6 eV for each Eu atom beyond its usual error, in our test against measurement.", "r²SCAN+U can choose the wrong magnetic order, or give one to a crystal that really has none."], "caution": "The crystal's structure or ground state is in some doubt; see the notes after the results.", "values": {"band_gap_eV": 2.36, "gap_type": "indirect", "valence_top_at": "zone-boundary point k = (0.5, 0.5, 0)", "conduction_bottom_at": "zone-boundary point k = (0.5, 0, −0.5)", "least_direct_gap_eV": 2.41, "least_direct_gap_at": "zone-boundary point k = (0.5, 0.5, 0)", "band_gap_with_spin_orbit_eV": null, "sizes_of_the_largest_moments_within_atomic_spheres_μB": {"Cm": 6.41, "Eu": 5.89, "Fe": 3.98}}, "structure": {"cell": {"a": 5.416, "b": 7.75, "c": 5.618, "beta": 90.19}, "sites": [["Eu", "1a", 0.0046, 0, -0.0043], ["Fe", "2c", 0.0131, 0.2491, 0.4407], ["Fe", "2c", 0.5149, 0.2495, 0.9423], ["Cm", "1a", 0.5281, 0, 0.4989], ["Cm", "1b", 0.0286, 0.5, 0.884], ["Cm", "1b", 0.4993, 0.5, 0.3848], ["O", "1a", 0.1078, 0, 0.4121], ["O", "1a", 0.4179, 0, 0.9126], ["O", "1b", 0.6081, 0.5, 0.9695], ["O", "1b", 0.9191, 0.5, 0.4696], ["O", "2c", 0.214, 0.2982, 0.1432], ["O", "2c", 0.312, 0.2996, 0.6443], ["O", "2c", 0.7131, 0.2008, 0.2407], ["O", "2c", 0.8132, 0.1995, 0.7409]], "relaxed_in": "r²SCAN+U (U = 2.5 eV on Fe)", "starting_structure": "a guess, made by putting other elements into another crystal's structure, with its cell estimated from like compounds, by learned potentials and a fit to DFT's volumes"}, "ground_state": {"method": "r²SCAN+U", "program": "dft", "energy_above_hull_meV_per_atom": 0, "band_gap_eV": 0.21, "band_gap_with_spin_orbit_eV": 0.0, "magnetic_order": "ferrimagnetic"}, "notes_on_the_results": {"notes": ["Both edges belong to the majority spin.", "The remaining notes are on the crystal's structure and ground state.", "Its Eu has a moment of about 6 μB, which marks it as trivalent, or nearly so. The real trivalent ion has no moment in its ground state, since its orbital moment, which is left out here, cancels its spin. r²SCAN+U also puts its one empty majority-spin 4f level at or just above the Fermi level, which closes any real gap or makes it far too narrow."]}, "run_times": {"this_property": ["HSE06 single point with band energies, 2 runs (20 atoms, 36 k-points, bands at 10 k-points, spin-polarised): 12 min each on 16 vCPUs (AMD EPYC)."]}}